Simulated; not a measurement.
{"formula": "V7Os", "space_group": "I4/mmm", "property": "plasma frequency and Fermi velocity", "method": {"name": "r²SCAN", "program": "The DFT code and BoltzTraP2 26.3.1", "known_error": "In our tests on 28 metals, its plasma frequencies missed the measured ones by 13% in the median and were mostly too high, most of all in the magnets Fe and FeSn, at 1.7 and 2.6 times the measured."}, "notes": ["BoltzTraP2 interpolated the bands from 654 irreducible k-points. The sums over the Fermi surface are at 300 K, without spin–orbit coupling. The plasma frequency is Drude's, unscreened. All electrons are taken to have one mean free path λ, which isn't calculated. Correlations that make electrons heavier are left out.", "These are the figures of the magnetic order that is given, and can change much with that order."], "caution": "The crystal's structure or ground state is in some doubt; see the notes after the results.", "values": {"plasma_frequency_eV": 5.05, "rms_fermi_velocity_1e5_m_per_s": 3.54, "resistivity_times_mean_free_path_1e-16_ohm_m2": 7.18, "lowest_plasma_frequency_eV": 3.74, "highest_plasma_frequency_eV": 5.59, "resistivity_times_mean_free_path_along_best_axis_1e-16_ohm_m2": 5.85, "resistivity_times_mean_free_path_along_worst_axis_1e-16_ohm_m2": 13.2}, "structure": {"cell": {"a": 4.219, "c": 11.898}, "sites": [["V", "2a", 0, 0, 0], ["V", "4e", 0, 0, 0.2462], ["V", "8g", 0, 0.5, 0.1251], ["Os", "2b", 0, 0, 0.5]], "relaxed_in": "r²SCAN", "starting_structure": "a calculated one from the Alexandria database"}, "ground_state": {"method": "r²SCAN", "program": "dft", "energy_above_hull_meV_per_atom": 0, "magnetic_order": "antiferromagnetic", "kind_of_order_is_decided_in_this_method": false}, "notes_on_the_results": {"notes": ["The plasma frequency is 5.59 eV in the ab plane and 3.74 along c, with a root mean square of 5.05. On their own k-mesh, these sums have 1.03 states per eV and atom at the Fermi level.", "The resistivity times λ is 5.85 × 10⁻¹⁶ Ω m² in the ab plane and 13.2 along c, with a harmonic mean of 7.18.", "The remaining notes are on the crystal's structure and ground state.", "The magnetic order is undecided, since the lowest states are too close to rank with confidence. DFT often gives a metal weak moments that the real one lacks, so this one's may not be real."]}, "run_times": {"this_property": ["r²SCAN single point with band energies, 8 runs (16 atoms, 432 k-points, spin-polarised): from 17 s (bands at 50 k-points) to 96 s (bands at 327 k-points) on 16 vCPUs, summing to 7.7 min.", "BoltzTraP2, band interpolation and Boltzmann transport, 4 runs (16 atoms, 34 bands): from 8 s (50 irreducible k-points) to 11 s (654 irreducible k-points) on 4 vCPUs (AMD EPYC), summing to 36 s.", "Together these used 2.1 vCPU-hours."]}}